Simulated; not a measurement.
{"formula": "AgAuC4S4O12F12", "space_group": "C2/c", "property": "relaxed structure and formation energy", "method": {"name": "r²SCAN+rVV10", "program": "dft", "known_error": "On layered crystals in our tests, it missed measured formation enthalpies by 0.08 eV per atom and volumes by 1.9% on average; but in 131 F-rich crystals, r²SCAN+rVV10, mostly without a U, made every volume smaller than the measured one, by 6% on average. Its competing phases and elements may have used any of our builds. Put on one zero, their energies agreed within 0.13 meV per atom in nine of ten, but about one magnetic run in fifty ended in another state."}, "notes": ["The values with spin–orbit coupling rest on a further run, with no atom moved. All the others leave it out.", "The hull is built from a list of measured and predicted phases of these elements, in the same method. Most of those were relaxed by a learned potential and then loosely by DFT, which in a few left the potential's cell as it was.", "In our tests the cohesive energies of 22 transition metals missed by 0.4 eV per atom on average, and a compound carries its elements' errors in proportion.", "A label such as C1 counts that element's sites, in the structure's order.", "Our list of phases has no other structure of this formula, so none was compared.", "r²SCAN+rVV10 puts Cu's and Ag's filled d levels too high, so such a compound's gap is typically 0.8 to 1.5 eV too narrow, and can close."], "caution": "Some of these results are doubtful; see the notes after them.", "values": {"formation_energy_eV_per_atom": -1.361, "energy_above_hull_meV_per_atom": 193, "cohesive_energy_eV_per_atom": 4.15, "band_gap_eV": 0.74, "gap_is_direct": false, "least_direct_gap_eV": 0.78, "density_g_per_cm3": 3.42, "volume_Å3_per_atom": 12.87, "magnetic_order": "none", "formation_energy_with_spin_orbit_eV_per_atom": -1.363, "band_gap_with_spin_orbit_eV": 0.72, "least_direct_gap_with_spin_orbit_eV": 0.76, "dimensions_of_bonding": 2, "is_polar": false, "nearest_neighbours_Å": {"C–F": 1.32, "S–O": 1.43, "Au–O": 2.0, "Ag–O": 2.4}, "neighbours": {"Ag": "6 O (2 at 2.40, 2 at 2.41 and 2 at 2.51 Å) [AgO₆ trigonal prism]", "Au": "4 O (2 at 2.00 and 2 at 2.01 Å) [AuO₄ square]", "C1 and C2": "3 F at 1.32 to 1.33 Å and 1 S at 1.86 Å", "S1 and S2": "3 O at 1.43 to 1.54 Å and 1 C at 1.86 Å", "O1, O5 and O6": "1 S at 1.43 to 1.44 Å and 1 Ag at 2.40 to 2.51 Å (S–O–Ag 123 to 135°)", "O2 and O3": "1 S at 1.53 to 1.54 Å and 1 Au at 2.00 to 2.01 Å (S–O–Au 120 to 123°)", "O4": "1 S at 1.43 Å", "F1, F2, F3, F4, F5 and F6": "1 C at 1.32 to 1.33 Å"}, "lowest_mixture_of_other_formulas": [{"formula": "SO2F2", "space_group": "P4_12_12", "share_of_atoms": 0.329, "formation_energy_eV_per_atom": -1.669, "structure_is_from": "the Materials Project"}, {"formula": "CF4", "space_group": "C2/c", "share_of_atoms": 0.242, "formation_energy_eV_per_atom": -2.036, "structure_is_from": "the Materials Project"}, {"formula": "CO2", "space_group": "Pa-3", "share_of_atoms": 0.208, "formation_energy_eV_per_atom": -1.384, "structure_is_from": "the Materials Project"}, {"formula": "AgSO3F", "space_group": "P2_1", "share_of_atoms": 0.166, "formation_energy_eV_per_atom": -1.321, "structure_is_from": "the Materials Project"}, {"formula": "AuS", "space_group": "C2/m", "share_of_atoms": 0.048, "formation_energy_eV_per_atom": -0.089, "structure_is_from": "our own calculations"}, {"formula": "AgAu3", "space_group": "Pm-3m", "share_of_atoms": 0.007, "formation_energy_eV_per_atom": -0.059, "structure_is_from": "the Materials Project"}], "energy_above_that_mixture_meV_per_atom": 193}, "structure": {"cell": {"a": 21.672, "b": 4.787, "c": 17.236, "beta": 101.89}, "sites": [["Ag", "4e", 0, 0.3502, 0.25], ["Au", "4a", 0, 0, 0], ["C", "8f", 0.171, 0.2192, 0.9078], ["C", "8f", 0.1732, 0.1799, 0.6468], ["S", "8f", 0.0846, 0.1593, 0.8811], ["S", "8f", 0.0925, 0.3315, 0.6265], ["O", "8f", 0.0542, 0.4273, 0.878], ["O", "8f", 0.0523, 0.0656, 0.6091], ["O", "8f", 0.0773, 0.0118, 0.4533], ["O", "8f", 0.0859, 0.4924, 0.0582], ["O", "8f", 0.0755, 0.0077, 0.3104], ["O", "8f", 0.0867, 0.4467, 0.7015], ["F", "8f", 0.1858, 0.3774, 0.9719], ["F", "8f", 0.1881, 0.348, 0.8472], ["F", "8f", 0.1878, 0.0884, 0.5801], ["F", "8f", 0.2004, 0.0247, 0.4204], ["F", "8f", 0.1763, -0.0296, 0.6977], ["F", "8f", 0.2135, 0.6213, 0.178]], "relaxed_in": "r²SCAN+rVV10", "before_relaxation": {"source": "a calculated one from the Materials Cloud three-dimensional crystals database, as copied in the data set Massive Atomic Diversity", "space_group": "C2/c", "cell": {"a": 23.197, "b": 5.301, "c": 17.815, "beta": 105.78}, "sites": [["Ag", "4e", 0, 0.4359, 0.25], ["Au", "4a", 0, 0, 0], ["C", "8f", 0.1571, 0.1015, 0.9147], ["C", "8f", 0.166, 0.2994, 0.6396], ["S", "8f", 0.0742, 0.0625, 0.8769], ["S", "8f", 0.0839, 0.3494, 0.6239], ["O", "8f", 0.0498, 0.3151, 0.8708], ["O", "8f", 0.0599, 0.0802, 0.6018], ["O", "8f", 0.06, 0.0931, 0.4424], ["O", "8f", 0.0643, 0.474, 0.0608], ["O", "8f", 0.0659, 0.0914, 0.3077], ["O", "8f", 0.0796, 0.4111, 0.7014], ["F", "8f", 0.1706, 0.2166, 0.9841], ["F", "8f", 0.1756, 0.2443, 0.8638], ["F", "8f", 0.1777, 0.2405, 0.5723], ["F", "8f", 0.1843, 0.1231, 0.4212], ["F", "8f", 0.1854, 0.1145, 0.6914], ["F", "8f", 0.194, 0.485, 0.1671]]}}, "notes_on_the_results": {"notes": ["DFT reaches this structure both by itself and after a learned potential has taken the relaxation's first steps. No distortion of lower symmetry was looked for, except any that an order of spins or orbitals brings, so the crystal may be unstable against one.", "The crystal's relaxation moved far from the starting structure.", "Through its 6 O, Ag shares corners with 6 S. Through its 4 O, Au shares corners with 4 S. Through its 3 F, each C shares no corner. Through its 3 O, S1 shares corners with 2 Ag and 1 Au. Through its 3 O, S2 shares corners with 1 Ag and 1 Au.", "The strongest bonds, judged by their lengths, form layers, and the shortest contact between those is F–F at 2.81 Å.", "The formation energy is relative to fcc Ag, fcc Au, graphite, orthorhombic S₈, O₂ molecules and F₂ molecules.", "No moments survive from a start with parallel spins.", "The band gap is indirect, from the zone-boundary point k = (0.5, 0.5, 0) to the zone-boundary point k = (1, 0, 0). The least direct gap lies at the zone-boundary point k = (0.5, 0.5, 0). Here k is in the reciprocal axes of the conventional cell."]}, "run_times": {"relaxation_and_ground_state": ["The learned potential PET-MAD, first guess at the structure, which DFT may not use (68 atoms): 50 s on 4 vCPUs (AMD EPYC).", "r²SCAN+rVV10 single point, 5 runs (68 atoms): from 13 s (20 k-points) to 38 s (80 k-points) on 16 vCPUs (AMD EPYC), summing to 2.1 min.", "r²SCAN+rVV10 relaxation, 4 runs (68 atoms): from 14 s (15 k-points, 2 steps) to 77 s (24 k-points, 14 steps) on 16 vCPUs (AMD EPYC), summing to 3.0 min.", "r²SCAN+rVV10 single point with band energies, 2 runs (68 atoms, 40 k-points): 47 s (bands at 44 k-points) and 86 s (bands at 77 k-points) on 16 vCPUs (AMD EPYC).", "r²SCAN+rVV10+SOC single point with band energies (68 atoms, 20 k-points, bands at 11 k-points): 82 s on 16 vCPUs (AMD EPYC).", "Together these used 2.4 vCPU-hours."]}}